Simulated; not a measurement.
{"material": "amorphous In₀.₅Y₀.₅O₁.₂₉N₀.₁₄ on GaN", "family": "amorphous insulators on GaN and silicon carbide", "design": {"channel": "GaN", "host": "In", "guest": "Y", "share": 0.5, "nitrogen": 0.1}, "what": "one cell of amorphous In₀.₅Y₀.₅O₁.₂₉N₀.₁₄", "formula": "In22Y22N6O57", "method": "Quenched from the melt with the learned potential PET-MAD, which also gave the vibrations, and relaxed with its cell in r²SCAN (our DFT code). The gap with vibrations is from one snapshot, so its difference from the gap at rest is noisy. A gap is at Γ. It passes over one filled level for every 20 anions, and up to as many empty ones that are spread over fewer than ten atoms. The optical permittivity is from r²SCAN in VASP.", "check_against_measurements": {"summary": "Barriers for holes were compared with 18 photoemission values from three groups, mostly of simple oxides on GaN. A change of insulator within one group's values was 0.63 eV off, against 1.03 eV for predicting no change, but among the metal oxides alone it was hardly better than predicting no change. Barriers for electrons failed the same check (1.6 eV off, no better than no change), and oxynitrides, the interface's own dipole and the other properties are unchecked.", "properties": {"barrier for holes": {"bar": "missed, with an error in a change of 0.63 eV, where 0.5 was allowed and predicting no change gives 1.03", "least_change_taken_as_resolved": "0.65 eV"}}, "failed": {"barrier for electrons": "an error in a change of 1.63 eV, against a bar of 0.50 and 1.60 for predicting no change"}}, "known_limit": "Against 12 measured cases on GaN and SiC, ten of this method's conduction edges were within about 0.8 eV, as often high as low. MgO's was about 3 eV too low, and that of an oxide of Al and Ti 1.5 eV too high. So a change in the barrier for electrons between insulators was no better than predicting none.", "caveats": ["By our own rule, a cell is partly crystallised if its cations' strongest Bragg peak is over half a perfect crystal's. Glassy ones have 0.15 to 0.4 of it, and some lie between.", "The hybrid's gaps of these glasses can miss those of real films by about 2 eV either way. Silica's is 9.9 eV against a measured 8.9 (Afanas'ev and Stesmans, 2000), and MgO's barriers on GaN are 2.3 eV for holes and 0.1 for electrons, against a measured 1.2 and 2.8 (Supardan and colleagues, 2019)."], "quench_ps": 13.8, "partly_crystallised": false, "density_g_cm3": 5.516, "optical_permittivity_zz": 4.102, "gap_ev": {"r2scan": 2.062, "hse06": 2.883, "dielectric_dependent_pbe0": 3.557, "dielectric_dependent_pbe0_with_vibrations": 3.508}, "cations": {"In": {"anions_around": 4.727, "median_bond_angstrom": 2.145}, "Y": {"anions_around": 6.045, "median_bond_angstrom": 2.291}}, "largest_force_left_ev_angstrom": 0.048, "structure_from_learned_potential": {"lattice_angstrom": [[11.842, 0.0, 0.0], [0.0, 11.842, 0.0], [0.0, 0.0, 11.842]], "sites_fractional": [["O", 0.654, 0.9777, 0.8562], ["Y", 0.5856, 0.3419, 0.3636], ["O", 0.3127, 0.8051, 0.1641], ["O", 0.3763, 0.0874, 0.8179], ["N", 0.2455, 0.9791, 0.5865], ["O", 0.4092, 0.667, 0.3586], ["In", 0.8849, 0.8308, 0.4291], ["In", 0.4439, 0.595, 0.8186], ["Y", 0.5228, 0.3399, 0.0805], ["In", 0.6348, 0.8872, 0.0133], ["In", 0.7289, 0.1354, 0.9607], ["In", 0.2272, 0.1031, 0.7112], ["In", 0.3515, 0.088, 0.9888], ["N", 0.5314, 0.9591, 0.3337], ["O", 0.598, 0.163, 0.4335], ["O", 0.8179, 0.5407, 0.8645], ["In", 0.6594, 0.2113, 0.604], ["O", 0.4079, 0.5175, 0.0959], ["O", 0.8694, 0.0613, 0.8794], ["Y", 0.0896, 0.5837, 0.4921], ["O", 0.0689, 0.0885, 0.7725], ["O", 0.7667, 0.3058, 0.7224], ["Y", 0.4277, 0.7025, 0.0572], ["In", 0.1594, 0.043, 0.4432], ["O", 0.2441, 0.482, 0.5643], ["O", 0.8845, 0.5368, 0.1046], ["O", 0.7044, 0.474, 0.2954], ["Y", 0.9027, 0.6475, 0.7162], ["N", 0.7205, 0.7359, 0.4465], ["Y", 0.1595, 0.4404, 0.7358], ["Y", 0.9021, 0.8416, 0.1502], ["In", 0.7089, 0.3861, 0.8715], ["O", 0.2696, 0.2742, 0.6921], ["Y", 0.8093, 0.9395, 0.7445], ["O", 0.9881, 0.8534, 0.7607], ["O", 0.1781, 0.5902, 0.3178], ["O", 0.9931, 0.0141, 0.1394], ["O", 0.9693, 0.3267, 0.1708], ["In", 0.0984, 0.859, 0.6124], ["O", 0.6959, 0.3613, 0.5114], ["Y", 0.4386, 0.2882, 0.7978], ["N", 0.5014, 0.6225, 0.6465], ["Y", 0.3498, 0.5009, 0.2749], ["Y", 0.7257, 0.6263, 0.0001], ["O", 0.7869, 0.9166, 0.2916], ["O", 0.7745, 0.5512, 0.6117], ["Y", 0.9676, 0.4623, 0.9482], ["O", 0.8462, 0.1637, 0.3453], ["In", 0.269, 0.4259, 0.0182], ["O", 0.7568, 0.7718, 0.7155], ["O", 0.0092, 0.4972, 0.6331], ["In", 0.9051, 0.1074, 0.503], ["O", 0.832, 0.2933, 0.9637], ["O", 0.3362, 0.1831, 0.4405], ["Y", 0.2854, 0.2247, 0.2632], ["N", 0.9969, 0.9582, 0.489], ["O", 0.4612, 0.9394, 0.0187], ["O", 0.4368, 0.3317, 0.2438], ["O", 0.9826, 0.7245, 0.5539], ["O", 0.9492, 0.4895, 0.3938], ["O", 0.2207, 0.7212, 0.5262], ["In", 0.3743, 0.6079, 0.5261], ["O", 0.0529, 0.3401, 0.8426], ["O", 0.5606, 0.6875, 0.9277], ["O", 0.5891, 0.239, 0.922], ["O", 0.3136, 0.6844, 0.9125], ["O", 0.5849, 0.7693, 0.15], ["In", 0.6144, 0.4767, 0.633], ["Y", 0.4616, 0.0426, 0.494], ["In", 0.3472, 0.331, 0.5392], ["Y", 0.1716, 0.9415, 0.1376], ["O", 0.3629, 0.2726, 0.9941], ["O", 0.5304, 0.897, 0.612], ["In", 0.5107, 0.987, 0.7596], ["Y", 0.6872, 0.0826, 0.2797], ["O", 0.9635, 0.2444, 0.5922], ["In", 0.1397, 0.6884, 0.9523], ["O", 0.5158, 0.1283, 0.6578], ["In", 0.6317, 0.8133, 0.3157], ["O", 0.2154, 0.3856, 0.1981], ["O", 0.6957, 0.0341, 0.0966], ["O", 0.6521, 0.2575, 0.1976], ["In", 0.6271, 0.7452, 0.6028], ["Y", 0.9361, 0.216, 0.7786], ["O", 0.7774, 0.0743, 0.6226], ["In", 0.4322, 0.9365, 0.1962], ["O", 0.2124, 0.9332, 0.3202], ["N", 0.0629, 0.8166, 0.0413], ["Y", 0.7904, 0.3802, 0.1574], ["O", 0.4348, 0.4481, 0.4337], ["O", 0.1926, 0.0217, 0.974], ["O", 0.1195, 0.1696, 0.3295], ["O", 0.7892, 0.8007, 0.0131], ["Y", 0.032, 0.967, 0.9086], ["O", 0.9225, 0.7155, 0.2929], ["O", 0.1255, 0.525, 0.0414], ["O", 0.0584, 0.5897, 0.8302], ["In", 0.9786, 0.1634, 0.2281], ["Y", 0.0492, 0.492, 0.2166], ["In", 0.8041, 0.595, 0.3683], ["O", 0.4999, 0.3395, 0.6289], ["O", 0.6609, 0.4544, 0.0402], ["O", 0.3212, 0.4531, 0.8437], ["Y", 0.8746, 0.4001, 0.5518], ["O", 0.3255, 0.077, 0.1636], ["O", 0.5585, 0.4514, 0.8108], ["Y", 0.2553, 0.7598, 0.3449]]}, "structure_after_r2scan": {"lattice_angstrom": [[11.639, 0.205, 0.138], [0.205, 11.747, -0.134], [0.138, -0.134, 12.068]], "sites_fractional": [["O", 0.6514, 0.9786, 0.8604], ["Y", 0.5828, 0.3353, 0.3624], ["O", 0.2944, 0.7981, 0.1634], ["O", 0.3781, 0.0852, 0.8234], ["N", 0.2558, 0.9807, 0.5822], ["O", 0.3837, 0.6745, 0.3533], ["In", 0.8993, 0.8185, 0.4163], ["In", 0.445, 0.6008, 0.8154], ["Y", 0.5225, 0.338, 0.0802], ["In", 0.6321, 0.8888, 0.0149], ["In", 0.7343, 0.1372, 0.9665], ["In", 0.2382, 0.106, 0.7067], ["In", 0.3535, 0.0839, 0.9922], ["N", 0.5341, 0.955, 0.3299], ["O", 0.5972, 0.1588, 0.434], ["O", 0.8159, 0.5425, 0.8638], ["In", 0.6576, 0.2111, 0.5981], ["O", 0.4052, 0.5193, 0.0948], ["O", 0.8735, 0.0619, 0.8758], ["Y", 0.0845, 0.5757, 0.4965], ["O", 0.0784, 0.0853, 0.7686], ["O", 0.7716, 0.3092, 0.7152], ["Y", 0.4253, 0.7086, 0.0569], ["In", 0.1689, 0.0487, 0.4453], ["O", 0.2455, 0.4909, 0.5737], ["O", 0.8794, 0.5447, 0.1075], ["O", 0.6901, 0.4735, 0.2981], ["Y", 0.9017, 0.6481, 0.7178], ["N", 0.7246, 0.7358, 0.4388], ["Y", 0.1637, 0.4439, 0.7404], ["Y", 0.9093, 0.8437, 0.1427], ["In", 0.7106, 0.389, 0.8697], ["O", 0.2748, 0.2777, 0.6928], ["Y", 0.8084, 0.938, 0.7465], ["O", 0.9908, 0.8503, 0.7533], ["O", 0.1728, 0.5686, 0.329], ["O", 0.9854, 0.0185, 0.1514], ["O", 0.9624, 0.3294, 0.1829], ["In", 0.102, 0.8597, 0.6071], ["O", 0.7019, 0.3626, 0.5044], ["Y", 0.4411, 0.287, 0.7976], ["N", 0.4965, 0.6285, 0.6409], ["Y", 0.3494, 0.5048, 0.2734], ["Y", 0.7179, 0.6319, 0.0083], ["O", 0.7908, 0.9023, 0.2868], ["O", 0.7688, 0.5535, 0.6008], ["Y", 0.9664, 0.4683, 0.9486], ["O", 0.8405, 0.1543, 0.3591], ["In", 0.2696, 0.4261, 0.0188], ["O", 0.7527, 0.7726, 0.7143], ["O", 0.0057, 0.4906, 0.6384], ["In", 0.9071, 0.0941, 0.5074], ["O", 0.8377, 0.2952, 0.9594], ["O", 0.3351, 0.1883, 0.4408], ["Y", 0.2819, 0.2296, 0.2665], ["N", 0.0104, 0.9492, 0.4787], ["O", 0.4552, 0.9276, 0.0382], ["O", 0.4369, 0.3304, 0.2431], ["O", 0.9698, 0.7181, 0.553], ["O", 0.9405, 0.4885, 0.4011], ["O", 0.2059, 0.7261, 0.5193], ["In", 0.3688, 0.6209, 0.5189], ["O", 0.0561, 0.3419, 0.8431], ["O", 0.5589, 0.6897, 0.9235], ["O", 0.5964, 0.2426, 0.9181], ["O", 0.3153, 0.6926, 0.9104], ["O", 0.5977, 0.747, 0.1436], ["In", 0.6089, 0.4764, 0.6316], ["Y", 0.4607, 0.037, 0.494], ["In", 0.3484, 0.337, 0.5397], ["Y", 0.1641, 0.95, 0.1353], ["O", 0.3685, 0.2705, 0.9899], ["O", 0.533, 0.8983, 0.6073], ["In", 0.5165, 0.9879, 0.7548], ["Y", 0.6891, 0.0736, 0.2785], ["O", 0.9744, 0.2281, 0.595], ["In", 0.1405, 0.6883, 0.9514], ["O", 0.5137, 0.1302, 0.6592], ["In", 0.634, 0.8031, 0.3058], ["O", 0.2128, 0.3853, 0.1906], ["O", 0.7, 0.0326, 0.0956], ["O", 0.6578, 0.2545, 0.1954], ["In", 0.6305, 0.7447, 0.5975], ["Y", 0.9428, 0.2156, 0.7821], ["O", 0.7751, 0.0684, 0.624], ["In", 0.406, 0.9331, 0.2201], ["O", 0.2404, 0.9437, 0.3192], ["N", 0.0655, 0.8278, 0.0284], ["Y", 0.785, 0.3886, 0.1582], ["O", 0.4336, 0.4526, 0.4324], ["O", 0.1876, 0.0327, 0.9803], ["O", 0.1159, 0.1747, 0.3375], ["O", 0.7921, 0.8013, 0.0073], ["Y", 0.0401, 0.9654, 0.8989], ["O", 0.0115, 0.7574, 0.2827], ["O", 0.1214, 0.5307, 0.0431], ["O", 0.0577, 0.5918, 0.8311], ["In", 0.9728, 0.1685, 0.2425], ["Y", 0.0444, 0.4942, 0.2189], ["In", 0.7732, 0.5642, 0.4168], ["O", 0.5026, 0.3385, 0.6251], ["O", 0.6576, 0.4545, 0.0384], ["O", 0.322, 0.4546, 0.8472], ["Y", 0.8814, 0.3835, 0.5615], ["O", 0.3203, 0.0835, 0.1624], ["O", 0.5591, 0.4524, 0.804], ["Y", 0.2087, 0.7589, 0.3321]]}, "run_times": ["r²SCAN and HSE06 on the channel's crystal in our DFT code (4 atoms): 11 s on 16 vCPUs (Intel Xeon).", "melt, quench and vibrations of the glass with PET-MAD, 6 runs (107 atoms): 1,765 to 1,894 s each on 4 vCPUs (AMD EPYC).", "r²SCAN relaxation of the glass in our DFT code, 6 runs (107 atoms): 150 to 512 s each on 16 vCPUs (AMD EPYC, Intel Xeon).", "levels of the glass in our DFT code, once with HSE06 and twice with dielectric-dependent PBE0, 6 runs (107 atoms): 291 to 744 s each on 16 vCPUs (AMD EPYC, Intel Xeon).", "melt and quench of the insulator on the channel with PET-MAD, 10 runs (293 atoms): 664 to 1,502 s each on 16 vCPUs (AMD EPYC, Intel Xeon).", "r²SCAN relaxation of the stack in our DFT code, 10 runs (383 atoms): 499 to 1,535 s each on 16 vCPUs (Intel Xeon)."]}